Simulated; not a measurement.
{"formula": "CaHfS3", "space_group": "Pnma", "property": "point defect", "of": {"defect": "N on S's site", "site": ["S", "4c", 0.4672, 0.25, 0.622]}, "method": {"name": "HSE06 supercell at one k-point, with the atoms held where r²SCAN left them after a search in PBEsol, and corrected for its size", "program": "VASP 6.6.1, with our DFT code for the band gap and the permittivities, and pydefect 0.10.1 for the correction", "known_error": "Only two deep acceptors' levels were checked, which were 0.06 and 0.13 eV deeper than measured."}, "notes": ["The remaining notes are on the crystal's structure and ground state.", "The gap in r²SCAN is typically 20 to 30% too narrow, by our tests."], "caution": "Some of these results are doubtful; see the notes after them.", "values": {"host_band_gap_eV": 2.34, "stable_charges": [3, -1], "transition_levels": [{"charges": "+3/-1", "above_valence_band_eV": 0.47, "below_conduction_band_eV": 1.87}]}, "structure": {"cell": {"a": 6.999, "b": 9.562, "c": 6.533}, "sites": [["Ca", "4c", 0.0908, 0.25, 0.4681], ["Hf", "4a", 0, 0, 0], ["S", "4c", 0.4672, 0.25, 0.622], ["S", "8d", 0.1911, 0.5616, 0.6841]], "relaxed_in": "r²SCAN", "starting_structure": "a calculated one from the Materials Project"}, "ground_state": {"method": "r²SCAN", "program": "our DFT code", "energy_above_hull_meV_per_atom": 30, "magnetic_order": "none"}, "notes_on_the_results": {"notes": ["Charges from +3 to −1 were calculated, in a supercell of 60 atoms whose images lie 9.6 Å apart. There, at one mean-value k-point, away from Γ, VASP relaxed 20 defect structures with PBEsol, and then, with r²SCAN, the best at each charge that the defect held. A relaxation stops, often at its first step in the second functional, once it is predicted to gain under 4 meV more in the first or 8 meV in the second, and that gain is counted. One that runs out of steps may have up to 50 meV left. The size correction (after Kumagai and Oba) uses a static permittivity of 32 to 34 by axis. Of two sites it is on the one that is lowest at a charge of −1, by 0.35 eV in PBEsol. Its other charges were started only there, and on another site its levels may differ.", "VASP then ran HSE06 on five of the defect's structures and on the perfect cell, with the atoms held. Those are the states that were stable in r²SCAN or might become so, and the hybrid hasn't tested any other charge. The valence-band top is the perfect cell's highest level, moved by r²SCAN's step from its k-point to the true top, and the gap of 2.3 eV is HSE06's by our DFT code. These values leave out spin–orbit coupling, which narrows the ground state's gap by 0.06 eV.", "As the Fermi level rises through the gap, the defect's charge goes from +3 to −1. (+3/−1) lies 0.47 eV above the valence-band top and 1.87 eV below the conduction-band bottom. It takes more than one electron at once (negative U), and there the charge +2 lies 0.24 eV higher, +1 lies 0.54 eV higher and 0 lies 0.46 eV higher by a hydrogen-like estimate.", "Counting from the valence-band top, the study from r²SCAN's energies, in the same gap, has (+3/−1) at 0.35 eV.", "At a charge of −1, it has 2 Hf at 2.01 Å and 2 Ca at 2.67 to 2.70 Å, where S had 2 Hf at 2.53 Å and 2 Ca at 2.82 Å. At a charge of +3, it has 2 S at 1.81 Å, 1 Hf at 2.13 Å and 1 Ca at 2.40 Å, where S had 2 Hf at 2.53 Å and 2 Ca at 2.82 Å (of which 1 Ca is now 4.57 Å away and 1 Hf is now 4.49 Å away), and lies 2.2 Å off the site.", "At a charge of +3 it has moved so far that it is really an interstitial beside a vacancy. Only the nearest neighbours are listed, so longer bonds may be left out."]}, "run_times": {"this_property": ["Our DFT code, r²SCAN single point (20 atoms, 24 k-points): 15 s on 4 vCPUs (AMD EPYC).", "Our DFT code, HSE06 single point with band energies (20 atoms, 24 k-points, bands at 4 k-points): 3.3 min on 16 vCPUs (AMD EPYC).", "Our DFT code, r²SCAN single point with band energies (20 atoms, 54 k-points, bands at 4 k-points): 21 s on 4 vCPUs (AMD EPYC).", "Our DFT code, r²SCAN DFPT Γ-point phonons, permittivity and Born charges with their ground state (20 atoms, 36 k-points, further k-points of its own for the field's response): 2.5 min on 16 vCPUs (AMD EPYC).", "pydefect, finite-size charge corrections, 34 runs: 2 to 4 s each on 4 vCPUs (AMD EPYC), summing to 97 s.", "Its runs, timed or not, include those on the perfect crystal, and the semilocal search for the defect's structures."]}}